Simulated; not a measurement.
{"formula": "RbMgAsO4·6H2O", "space_group": "Pmn2_1", "property": "Pockels effect", "method": {"name": "r²SCAN perturbation theory for χ⁽²⁾, the Raman tensors and the Born charges, and r²SCAN+rVV10 finite displacements for the vibrations at Γ, in a clamped cell at 0 K and at low optical frequency", "program": "The DFT code, with our own scripts for combining those by Veithen, Gonze and Ghosez's formula", "known_error": "The error of these figures isn't known, since our tests against measurement counted no such run."}, "notes": ["The groups that contain hydrogen are held in one orientation here. In a real crystal such groups often turn or are disordered, which can average their share of the effect away.", "The remaining notes are on the crystal's structure and ground state.", "The gap in r²SCAN+rVV10 is typically 20 to 30% too narrow, by our tests."], "caution": "Some of these results are doubtful; see the notes after them.", "values": {"largest_r_pm_per_V": null, "largest_n3r_pm_per_V": null, "largest_n3r_over_the_permittivity_along_the_field_pm_per_V": null}, "structure": {"cell": {"a": 6.858, "b": 6.162, "c": 11.398}, "sites": [["Rb", "2a", 0, 0.1627, 0.01], ["Mg", "2a", 0, 0.1069, 0.3526], ["H", "2a", 0, 0.6564, 0.3855], ["H", "2a", 0, 0.7729, 0.5117], ["H", "4b", 0.1153, 0.4863, 0.235], ["H", "4b", 0.1776, 0.6998, 0.9221], ["H", "4b", 0.1773, 0.9076, 0.7052], ["H", "4b", 0.204, 0.2805, 0.5396], ["H", "4b", 0.2409, 0.8541, 0.2194], ["As", "2a", 0, 0.5219, 0.7174], ["O", "2a", 0, 0.4213, 0.2757], ["O", "2a", 0, 0.5493, 0.8642], ["O", "2a", 0, 0.7701, 0.6523], ["O", "2a", 0, 0.7968, 0.4249], ["O", "4b", 0.2037, 0.3916, 0.6723], ["O", "4b", 0.2092, 0.0081, 0.2355], ["O", "4b", 0.2233, 0.2087, 0.4626]], "relaxed_in": "r²SCAN+rVV10", "starting_structure": "a calculated one from the Materials Project"}, "ground_state": {"method": "r²SCAN+rVV10", "program": "dft", "energy_above_hull_meV_per_atom": 0, "magnetic_order": "none"}, "notes_on_the_results": {"notes": ["This run failed a check, so its figures are only in these notes, as calculated, and aren't given as values. A polar vibration, at 12 cm⁻¹, is too near zero to tell whether the crystal would distort, since for such a vibration a real frequency under 31 cm⁻¹ can't be told from an imaginary one. That vibration's kinetic energy is 56% O and 40% Rb. Most of the result comes from the ions, and a proton lies in a short hydrogen bond. Harmonic vibrations describe such a bond poorly, since they leave out the proton's zero-point motion and tunnelling.", "The electrons' response keeps r²SCAN's own gap, which is about 5.1 eV on its k-mesh, though a mesh can miss the band edges. The cell is clamped, as above its acoustic resonances, so the part that a piezoelectric strain adds is left out.", "r in pm/V, with its electrons' and its ions' parts in brackets, and x, y and z along a, b and c: r₃₃ = −2.68 (−0.52, −2.16), r₅₁ = −1.36 (+0.28, −1.64), r₂₃ = +1.29 (+0.38, +0.91), r₄₂ = +1.11 (+0.38, +0.73), r₁₃ = +0.98 (+0.28, +0.70), and symmetry gives the rest.", "The largest coefficient for any polarisation of the light and direction of the field is 2.68 pm/V, for light polarised along c and a field along c. The clamped permittivity along that field is 6.15.", "Of that coefficient, taken as positive, the electrons give +0.52 pm/V and the ions +2.16. The ions' largest part comes from the vibration at 813 cm⁻¹ (−0.38 pm/V, with its kinetic energy 68% on O and 23% on H).", "The electrons' refractive index n at low frequency is 1.526 for light polarised along a, 1.527 along b and 1.527 along c. A field E changes the refractive index n by −n³rE/2.", "The product n³r reaches 9.54 pm/V, for about the same light and field as r.", "The ratio of n³r to the clamped permittivity along the field reaches 1.55 pm/V, for about the same light and field as r.", "A proton lies in a short hydrogen bond, which harmonic vibrations describe poorly, so the ions' part is rough."]}, "run_times": {"this_property": ["r²SCAN DFPT Raman tensors and χ⁽²⁾ with their ground state (50 atoms, 18 k-points, further k-points of its own for the field's response): 1.8 min on 16 vCPUs (Intel Xeon).", "r²SCAN+rVV10 finite-difference Γ-point phonons with their ground state (50 atoms, 24 k-points): 5.6 min on 16 vCPUs (AMD EPYC).", "r²SCAN DFPT permittivity and Born charges with their ground state (50 atoms, 24 k-points, further k-points of its own for the field's response): 35 s on 16 vCPUs (Intel Xeon).", "Together these used 2.1 vCPU-hours."]}}